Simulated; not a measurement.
{"formula": "BaPt4As6", "space_group": "C2/c", "property": "refractive index and optical absorption", "method": {"name": "r²SCAN by independent particles, moved to HSE06's gap, without excitons, local fields, phonons or spin–orbit coupling", "program": "dft", "known_error": "In our tests on 54 crystals with direct gaps over 1.2 eV, it missed the refractive index measured below the gap by 3% on average, while Abbe numbers were about a quarter too high, and absorption near the edge was often only half the measured."}, "notes": ["If p, d or f levels of Pt form a band edge, spin–orbit coupling mixes them, which can brighten a weak or forbidden transition, though not one that parity forbids, and can shrink the spread between polarisations.", "The onsets share the error of HSE06's gap. In our tests on nine compounds of Pd, Pt or Ir without moments, none an oxide, fluoride or chloride, HSE06 missed the measured gap by 0.3 eV on average, either way.", "Coordinates of k are in the reciprocal axes of the conventional cell."], "caution": "Some of these results are doubtful; see the notes after them.", "structure": {"cell": {"a": 8.756, "b": 8.383, "c": 12.067, "beta": 90.7}, "sites": [["Ba", "4e", 0, 0.1029, 0.25], ["Pt", "4a", 0, 0, 0], ["Pt", "4b", 0, 0.5, 0], ["Pt", "8f", 0.2144, 0.2071, 0.7503], ["As", "8f", 0.1143, 0.4787, 0.6916], ["As", "8f", 0.1319, 0.2461, 0.9458], ["As", "8f", 0.2496, 0.3722, 0.4447]], "relaxed_in": "r²SCAN", "starting_structure": "a calculated one from the Materials Project"}, "values": {"refractive_index_at_long_wavelengths": 4.33, "electronic_permittivity": 18.8, "refractive_index_at_589_nm": 5.05, "refractive_index_at_589_nm_by_polarisation": {"at 13° from a": 4.72, "along b": 5.13, "at 14° from c": 5.3}, "birefringence_at_long_wavelengths": 0.094, "birefringence_at_589_nm": 0.581, "abbe_number": null, "onset_of_direct_absorption_at_1_per_μm_eV": 0.87, "onset_above_band_gap_eV": 0.3, "onset_of_direct_absorption_at_10_per_μm_eV": 1.48, "direct_absorption_at_589_nm_per_μm": 34, "efficiency_of_an_ideal_solar_cell_0.5_μm_thick_by_direct_absorption_percent": 15.3}, "ground_state": {"method": "r²SCAN", "program": "dft", "energy_above_hull_meV_per_atom": 0, "magnetic_order": "none"}, "notes_on_the_results": {"notes": ["Every transition is moved up by 0.20 eV, which makes the least direct gap 0.65 eV, as in HSE06. The band gap in HSE06 is 0.57 eV, and without phonons nothing is absorbed between the two.", "The transition across r²SCAN's least direct gap, at a point near k = (0.65, 0, −0.02), is weak: its Kane energy 2|p|²/m is 0.50 eV, as a mean over polarisations. The first transition at that point whose mean Kane energy is 1 eV or more lies 1.26 eV higher.", "Some polarisation reaches 1 per μm at 0.66 eV, and at 1.05 eV all of them do, a spread of 0.39 eV. The first polarisation lies at 22° from c and the last along b, 90° apart.", "Up to 8 eV, the mean ε₂, smoothed, has a peak of 24 at 2.7 eV.", "Light of 589 nm lies above the direct gap, so the index there is the real part of a complex one, which we haven't tested and which can change fast with the wavelength. The mean index doesn't rise from 656 nm to 486, where it is 4.99 and 4.93, so it has no Abbe number.", "Sunlight (AM1.5G) offers 63.6 mA/cm² above the band gap of 0.57 eV, of which a film 500 nm thick on a mirror, with no reflection at its front, absorbs 54.6 by direct transitions. With only the radiative loss of a perfect absorber with that gap, a film's efficiency would be 15.3%.", "Spin–orbit coupling, which is left out, widens the least direct gap by 0.06 eV, and may move the onsets by as much.", "The remaining notes are on the crystal's structure and ground state.", "In r²SCAN, a gap as narrow as this crystal's is often half the real one, or less."]}, "run_times": {"this_property": ["HSE06 single point with band energies (22 atoms, 48 k-points, bands at 7 k-points): 54 s on 32 vCPUs (AMD EPYC).", "r²SCAN single point with independent-particle optics, 2 runs (22 atoms, 72 k-points): 76 s (1 k-point for the optics, 77 empty bands) and 98 min (135 empty bands) on 4 vCPUs (AMD EPYC).", "Together these used 7.1 vCPU-hours."]}}